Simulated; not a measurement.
{"formula": "CsAg2AuBr8", "space_group": "P-1", "property": "orbital make-up of the electronic states", "method": {"name": "r²SCAN+rVV10, with Löwdin's projections of the states", "program": "our DFT code", "known_error": "In our tests on 61 crystals, our DFT code and VASP agreed within 0.05 eV on a centre and 1 point on a share nine times in ten, but another choice of orbitals often changes a share by 10 to 60% of itself, and typically moves a centre by 0.1 eV, or by 0.3 for an early metal's d and 0.7 for a metal's p."}, "notes": ["Our DFT code projects the states on free atoms' orbitals, made orthogonal by Löwdin's method, and our own script averages over energy, so counts and shares are approximate.", "A shell's centre is the mean energy of the middle 80% of its filled states, over all its element's atoms, and its marks are the means around their 10% and 90% points. Its count includes its share of the bonds, so a formally empty shell has one too.", "Energies are from the valence-band top, and states are counted down to −12 eV, or −17 for Cs 5p and Br 4p. A shell may have gaps between its marks, so its centre is a mean and needn't be a level. Weight in a distant band can pull a mark far out, and the centre too.", "The shares of the highest filled and the lowest empty state are means over any states that are degenerate with them. Those within 0.3 eV can differ, since a flatter band nearby can outweigh that state.", "The rest of the states lies in shells that aren't named, such as most elements' outer s, or in no orbital, as between the atoms. Most metals' empty p shells aren't projected on, so their neighbours' counts and shares take in part of that weight.", "The empty d shell of Cs isn't projected on, so the other atoms' shares take in part of that weight.", "These states are calculated without spin–orbit coupling, which would split Au 5d, Br 4p and Cs 5p.", "The remaining notes are on the crystal's structure and ground state.", "r²SCAN+rVV10 puts Cu's and Ag's filled d levels too high, so such a compound's gap is typically 1 to 2 eV too narrow, and can close."], "caution": "The crystal's structure or ground state is in some doubt; see the notes after the results.", "structure": {"cell": {"a": 6.691, "b": 7.644, "c": 7.869, "alpha": 91.92, "beta": 74.13, "gamma": 77.82}, "sites": [["Cs", "1a", 0, 0, 0], ["Ag", "2i", 0.4642, 0.5376, 0.2313], ["Au", "1g", 0, 0.5, 0.5], ["Br", "2i", 0.139, 0.4529, 0.7598], ["Br", "2i", 0.1377, 0.7724, 0.4509], ["Br", "2i", 0.4405, 0.2511, 0.0508], ["Br", "2i", 0.4788, 0.0693, 0.3683]], "relaxed_in": "r²SCAN+rVV10", "starting_structure": "a calculated one from the Alexandria database"}, "values": {"filled_shells": {"Cs 5p": {"electrons_per_atom": 6.0, "centre_eV": -7.4, "lower_mark_eV": -7.4, "upper_mark_eV": -7.3}, "Ag 4d": {"electrons_per_atom": 9.9, "centre_eV": -2.41, "lower_mark_eV": -3.6, "upper_mark_eV": -0.8}, "Au 5d": {"electrons_per_atom": 9.2, "centre_eV": -4.49, "lower_mark_eV": -6.1, "upper_mark_eV": -2.3}, "Br 4p": {"electrons_per_atom": 5.3, "centre_eV": -2.29, "lower_mark_eV": -4.8, "upper_mark_eV": -0.6}}, "shares_within_0.3_eV_of_the_valence_band_top_percent": {"Br 4p": 71, "Ag 4d": 25, "Au 5d": 1, "the rest": 2}, "shares_within_0.3_eV_of_the_conduction_band_bottom_percent": {"Br 4p": 69, "Au 5d": 25, "Ag 4d": 2, "the rest": 4}, "shares_of_the_highest_filled_state_percent": {"Br 4p": 71, "Ag 4d": 26, "Au 5d": 1, "the rest": 2}, "shares_of_the_lowest_empty_state_percent": {"Br 4p": 67, "Au 5d": 26, "Ag 4d": 2, "the rest": 5}}, "ground_state": {"method": "r²SCAN+rVV10", "program": "our DFT code", "energy_above_hull_meV_per_atom": 55, "magnetic_order": "none"}, "notes_on_the_results": {"notes": ["The highest energy at which Cs 5p holds most of the states is −7.33 eV, and the next band begins 1.10 eV above that.", "The remaining notes are on the crystal's structure and ground state.", "The crystal's relaxation moved far from the starting structure."]}, "run_times": {"this_property": ["Our DFT code, r²SCAN+rVV10 single point with density of states (12 atoms, 80 k-points, 576-point k-mesh for the density of states): 70 s on 16 vCPUs (Intel Xeon)."]}}